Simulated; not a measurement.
{"material": "amorphous Zr₇₇Al₁₂Ti₁₁ oxide", "nominal_atomic_percent": {"Al": 4.08, "O": 65.99, "Ti": 3.74, "Zr": 26.19}, "how_its_cells_were_made": "The learned potential PET-MAD-S 1.6 cooled 6 melts of about 100 atoms (starting temperature 3700 to 4200 K) at 81 to 240 K/ps, with its pressure corrected to DFT's, to 45% of their starting temperature, and then to 300 K in a few ps. VASP, in r²SCAN+rVV10 without spin, then relaxed each glass's atoms and volume at 0 K. Springs kept the hot anions from pairing. So fast a quench leaves more disorder than a real glass has, and the composition may really crystallise or unmix.", "cell": "Number 5 of 6. One cell's values scatter about the glass's.", "atoms_in_the_cell": {"Al": 4, "O": 66, "Ti": 4, "Zr": 26}, "structure": {"method": "A learned potential's quench, last relaxed in r²SCAN+rVV10 by our DFT code.", "cubic_cell_side_angstrom": 10.753, "positions_angstrom": {"Al": [[4.91, 10.3, 3.89], [3.65, 5.48, 1.01], [9.41, 0.45, 8.61], [1.1, 3.63, 0.56]], "O": [[8.44, 2.2, 6.32], [5.69, 6.94, 8.58], [2.74, 6.61, 10.74], [9.69, 5.73, 8.17], [4.33, 1.2, 4.2], [0.22, 5.02, 10.64], [8.59, 7.89, 9.46], [8.27, 4.77, 1.11], [3.4, 9.35, 3.89], [9.65, 7.46, 5.49], [2.01, 0.18, 9.3], [8.24, 1.31, 1.75], [7.17, 7.84, 6.61], [10.53, 10.19, 1.75], [3.19, 8.27, 8.46], [8.43, 6.83, 3.25], [10.74, 5.11, 2.58], [2.25, 4.57, 1.58], [4.74, 8.58, 0.49], [6.39, 6.14, 4.63], [10.04, 10.51, 10.12], [2.28, 2.45, 10.66], [2.7, 7.28, 2.45], [7.9, 10.37, 7.88], [6.48, 2.29, 0.37], [2.29, 2.99, 3.99], [8.81, 9.96, 5.0], [5.38, 3.49, 5.3], [8.36, 4.16, 9.52], [4.84, 5.59, 2.29], [9.14, 4.53, 4.53], [10.22, 7.4, 0.53], [7.38, 4.52, 6.82], [0.88, 1.67, 5.64], [4.42, 2.73, 1.83], [2.02, 0.59, 2.32], [5.32, 9.85, 8.7], [7.19, 7.25, 0.84], [5.93, 7.98, 3.08], [8.14, 9.37, 2.39], [5.14, 2.62, 9.08], [6.16, 9.81, 5.02], [2.03, 5.72, 8.05], [8.2, 1.65, 9.31], [4.55, 4.96, 7.48], [0.8, 5.56, 4.95], [0.31, 7.67, 3.0], [1.4, 7.92, 6.37], [6.59, 3.73, 3.03], [2.55, 10.44, 6.34], [0.03, 3.95, 6.68], [5.9, 1.27, 7.16], [10.52, 10.36, 7.39], [5.64, 10.53, 2.31], [0.67, 10.15, 4.22], [2.84, 2.47, 7.27], [2.01, 9.42, 0.61], [7.16, 9.81, 10.59], [10.58, 2.37, 0.66], [10.47, 1.96, 8.4], [4.27, 4.59, 10.38], [4.31, 7.63, 5.91], [4.45, 0.72, 10.55], [7.35, 1.45, 4.17], [10.18, 2.07, 3.55], [3.54, 5.4, 4.55]], "Ti": [[10.15, 6.25, 3.87], [4.17, 2.64, 10.75], [3.03, 8.69, 6.7], [6.26, 8.88, 1.35]], "Zr": [[9.09, 9.11, 0.54], [6.27, 1.71, 2.3], [7.49, 3.51, 4.91], [7.56, 8.17, 4.55], [3.59, 9.68, 9.98], [7.31, 0.45, 6.03], [4.67, 2.96, 7.17], [10.64, 9.23, 5.8], [6.04, 6.06, 6.63], [6.93, 8.54, 8.58], [2.28, 0.94, 4.31], [1.03, 6.39, 1.38], [1.7, 9.19, 2.59], [6.99, 5.8, 2.31], [9.33, 0.35, 3.2], [9.12, 3.55, 7.76], [1.01, 0.59, 0.36], [9.15, 5.98, 10.15], [3.69, 6.16, 8.97], [0.49, 5.98, 6.91], [0.33, 3.46, 4.67], [6.25, 0.88, 9.31], [1.39, 1.17, 7.56], [4.16, 7.11, 3.84], [4.15, 3.78, 3.67], [8.52, 2.82, 0.33]]}}, "density": {"method": "The volume that VASP's r²SCAN+rVV10 gave after the learned potential's quench.", "known_error": "It was 4% from the measured density (root mean square) in 45 oxide glasses and dense films.", "g_per_cm3": 4.98}, "thermal_conductivity": {"method": "Calculated by the harmonic theory of Allen and Feldman, in r²SCAN+rVV10 without spin, by our plane-wave PAW DFT code. That relaxed the cell's atoms again at its volume, to 0.003 eV/Å, and found its force constants by perturbation theory, at 500 eV and Γ. They were interpolated to 4×4×4 wavevectors, with the long-ranged forces of the Born charges. A mode's diffusivity sums its couplings to the others by the heat flux, and we gave that sum's delta function a Gaussian's standard deviation of 1.2 meV, which is four spacings of the lower half of the modes. The modes have Bose–Einstein statistics, and the structure is frozen at every temperature. Anharmonicity, the long free paths of sound waves, any electrons' heat and a film's interfaces are left out.", "known_error": "It usually reads low, and it failed its check on films. For about 55 bulk oxide glasses at room temperature, it gave a median 0.8 of the measured value, and 0.65 to 1.1 for eight in ten. About a quarter of those were measured as diffusivities, which we multiplied by our own heat capacities. For 19 oxide and nitride films the median was 0.8 too, but that range was 0.5 to 1.6, and it predicted the changes between one laboratory's films no better than assuming none. In–Zn and In–Ga–Zn oxides read 0.45 to 0.75, and no oxide of Hf or Zr could be checked. Other temperatures are nearly unchecked, and the cold values can be much lower still, as Si₃N₄'s was at 100 K.", "at_300_k_w_per_m_k": 1.04, "along_x_y_and_z_at_300_k_w_per_m_k": [1.03, 1.09, 1.0], "by_temperature_w_per_m_k": {"100 K": 0.49, "150 K": 0.702, "200 K": 0.854, "250 K": 0.962, "300 K": 1.04, "400 K": 1.13, "500 K": 1.19, "600 K": 1.22}}, "dielectric_response": {"method": "Perturbation theory in r²SCAN+rVV10 by our DFT code, on a shifted 2×2×2 mesh, with the ions' part from the harmonic modes at Γ. One soft mode can dominate that part in a cell.", "known_error": "These weren't themselves checked against measurements. In 356 oxide cells both constants were a median 2% above those of a method in VASP, whose static constant erred by about 25% against measured oxides. That one was 1.6 to 1.8 times too high for five of nine films with much La or Zr, and only 0.4 to 0.6 of the four highest measured constants, those of Nb₂O₅, SrTa₂O₆, LaLuO₃ and a bismuth borate.", "electronic_dielectric_constant": 4.54, "static_dielectric_constant": 24.4, "mean_born_charges_e": {"Al": 2.98, "O": -2.53, "Ti": 4.95, "Zr": 5.2}}, "notes_on_the_results": {"remarks": ["1 of the 6 melts showed Bragg peaks at first, and ended amorphous only when cooled again, faster."]}, "run_times": ["r²SCAN+rVV10 relaxation, perturbation theory with a field and Allen–Feldman sums in our DFT code (100 atoms): 494 s on 16 vCPUs (AMD EPYC)."]}